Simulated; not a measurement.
{"formula": "RbPb2Nb3O10", "space_group": "P4/mmm", "property": "effective masses", "method": {"name": "r²SCAN without spin–orbit coupling or phonons, as the bare bands' conductivity masses, averaged over each edge's carriers at 300 K", "program": "The DFT code and BoltzTraP2 26.3.1", "known_error": "In our tests against HSE06 with spin–orbit coupling, r²SCAN's mean masses were 8% off for the electrons of 12 semiconductors and 13% off for the holes of nine, which were mostly too light."}, "notes": ["A carrier's mass is the harmonic mean over directions.", "The distance to the next band is the least at one k-point, among the states within 0.1 eV of the edge.", "Values are capped at 50 mₑ. A heavier mass is only rough, and the interpolation's noise can make it far too light.", "The remaining notes are on the crystal's structure and ground state.", "The gap in r²SCAN is typically 20 to 30% too narrow, by our tests."], "structure": {"cell": {"a": 3.947, "c": 15.285}, "sites": [["Rb", "1a", 0, 0, 0], ["Pb", "2g", 0, 0, 0.353], ["Nb", "1d", 0.5, 0.5, 0.5], ["Nb", "2h", 0.5, 0.5, 0.2124], ["O", "2e", 0, 0.5, 0.5], ["O", "2h", 0.5, 0.5, 0.0973], ["O", "2h", 0.5, 0.5, 0.3706], ["O", "4i", 0, 0.5, 0.2375]], "relaxed_in": "r²SCAN", "starting_structure": "a calculated one, made by putting other elements into a structure from the Materials Project or the Crystallography Open Database and relaxing it with the learned potential PET-OMat"}, "values": {"electron_mass_mₑ": 0.47, "electron_masses_by_direction_mₑ": {"in the ab plane": 0.31, "along c": "over 50"}, "electron_density_of_states_mass_mₑ": 0.95, "effective_density_of_conduction_states_at_300_K_per_cm3": 2.3e+19, "conduction_bottom_at": "Γ", "distance_to_the_next_conduction_band_eV": 0.07, "hole_mass_mₑ": 0.77, "hole_masses_by_direction_mₑ": {"in the ab plane": 0.51, "along c": "over 50"}, "hole_density_of_states_mass_mₑ": 1.8, "effective_density_of_valence_states_at_300_K_per_cm3": 6.3e+19, "valence_top_at": "R", "distance_to_the_next_valence_band_eV": 0.1}, "ground_state": {"method": "r²SCAN", "program": "dft", "energy_above_hull_meV_per_atom": 12, "magnetic_order": "none"}, "notes_on_the_results": {"notes": ["Electrons, whose edge lies at Γ: 0.31 mₑ in the ab plane and over 100000 along c, with a harmonic mean of 0.47. Their density-of-states mass, with all bands and valleys, is 0.95 mₑ. At the edge's own wavevector, the next band lies 0.09 eV higher. Among the states within 0.1 eV of the edge, that vertical distance falls to about 0.07 eV.", "Holes, whose edge lies at R: 0.51 mₑ in the ab plane and 190 along c, with a harmonic mean of 0.77. Their density-of-states mass, with all bands and valleys, is 1.84 mₑ. At the edge's own wavevector, the next band lies 0.15 eV lower. Among the states within 0.1 eV of the edge, that vertical distance falls to about 0.10 eV."]}, "run_times": {"this_property": ["r²SCAN single point with band energies, 2 runs (16 atoms, 36 k-points): 13 s (bands at 1 k-point) and 27 s (bands at 40 k-points) on 4 vCPUs (Intel Xeon).", "r²SCAN single point with band energies, 5 runs (16 atoms, 36 k-points): from 11 s (bands at 93 k-points) to 21 s (bands at 320 k-points) on 16 vCPUs (Intel Xeon), summing to 77 s.", "BoltzTraP2, band interpolation and Boltzmann transport (16 atoms, 5 bands, 378 irreducible k-points): 9 s on 4 vCPUs (AMD EPYC).", "Together these used 24 vCPU-minutes."]}}